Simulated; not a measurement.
{"step": "CH3CH* → CH2CH* + H*", "face": "Al₃Ti(110)", "about": "Part of a network of reactions for the thermal atomic layer deposition of Al3Ti on itself. The slab was cut from the crystal at rev-vdW-DF2's lattice (a = 3.833, c = 8.610 Å), and is 8.1 Å thick, with its lowest 57% of atoms held and Al outermost. In rev-vdW-DF2 it had the lowest surface energy of 23 endings of 9 low-index faces that aren't polar, each in its smallest cell, at chemical potentials midway between those of the film's equilibria with its two neighbouring solids. In rev-vdW-DF2's tests of this slab with Cl, CO and an adatom, a finer k-mesh than the energies' moved an energy of adsorption by up to 0.03 eV (1.9%), a wider cell (where the site was the same) by 0.007 eV (0.5%), and more held layers by 0.07 eV (4.5%), where the percentages are of those energies' mean size.", "method": "Plane-wave PAW DFT in our DFT code. rev-vdW-DF2 made the structures and vibrations, from starts that learned potentials proposed, and r²SCAN+rVV10, optB88-vdW and RPBE are single points on those structures. optB88-vdW is close kin to rev-vdW-DF2, so their agreement shows little, and RPBE has no dispersion, so it binds large fragments too weakly. A star marks what is adsorbed. Each fragment is alone in its cell on a clean face, where a film that grows is crowded and rough. Energies are electronic, with no zero-point energy unless they say so. The slab is Al66Ti18, with its lowest 48 atoms held, in a cell of 1.40 nm² by 25 Å, with a dipole correction. Its k-mesh is 2×2 shifted for structures and 3×3 shifted for energies, which are extrapolated from a Gaussian smearing of 0.2 eV. Each energy had a search for lower electronic states. rev-vdW-DF2's also tested for a magnet, and the other methods have spin only where it found one. Wavenumbers are with the slab held still, so by the reduced mass the stretch of a bond to one of its atoms is too low, by up to about half where that atom is much the lighter. Reactants and products are each at their lowest found, and apart, from runs that aren't among those timed here. Atoms count as bonded within 1.22 times the sum of their covalent radii plus 0.1 Å, and hollows of different stacking aren't told apart.", "search": "The learned potential PET-MAD began 18 scans and 40 guesses with the bonds half made, and refined the lowest, which it also tried at 24 other places. Another learned potential climbed from 32 copies of the lowest tops. DFT tried 4 of the lowest paths, and a lower one may exist. Moves between sites and conformers are taken to be faster than the step. One calculator jumped between all these structures, which is the likely cause of any warning on its trajectory's energy.", "known_errors": ["Against 15 barriers of small molecules on Ru, Rh, Ir and NiAl, derived from measurements (three are those of functionals that match molecular beams, one of them RPBE), the mean absolute error was 0.41 eV (46% of the mean size) in rev-vdW-DF2, 0.50 (55%) in r²SCAN+rVV10, 0.35 (39%) in optB88-vdW and 0.16 (18%) in RPBE. On average rev-vdW-DF2 put the 7 from the gas 0.56 eV (77%) too low, the 5 splittings on the surface 0.29 eV (31%) too low and the 3 recombinations 0.28 eV (22%) too high. In rev-vdW-DF2, 29 differences between them of over 0.2 eV (0.87 on average) were 58% off, and 86% had the right sign. So rev-vdW-DF2 missed our pass mark (0.2 eV and 25%, with differences under 50% off and 85% right in sign). RPBE met it. Trends between faces are barely tested. No measured case had a halogen, a precursor or a large ligand, or was on Mo or a silicide.", "A random 162 steps were searched again on PET-MAD alone, about three times as hard and from another seed. In rev-vdW-DF2 its top was over 0.1 eV lower (about 14% of a typical barrier) in 24, and that much higher in 11. Only 10 of the lower ones were converged saddles that lead to the products, and those were at most 0.5 eV lower.", "As a test of the program alone, VASP made r²SCAN+rVV10 single points on the same structures for 1099 steps of smaller fragments without spin. Its barriers differed from our DFT code's by a mean 0.004 eV (0.6% of their mean size), and by at most 0.03."], "outcome": "The top is a saddle that was converged on DFT's forces, with a negative curvature along its mode. DFT relaxations from its two sides gave the structures before and after it. Those could stop at 0.05 eV/Å, so either may be a shelf and no true minimum.", "top_above_the_reactants_eV": {"rev-vdW-DF2": 1.09, "r²SCAN+rVV10": 1.11, "optB88-vdW": 1.13, "RPBE": 1.31, "range": "0.22 eV, 19% of their mean size (0.04 eV without RPBE)"}, "reaction_energy_eV": {"rev-vdW-DF2": 0.41, "r²SCAN+rVV10": 0.4, "optB88-vdW": 0.47, "RPBE": 0.69, "range": "0.29 eV, 59% of their mean size (0.07 eV without RPBE)", "signs": "agree"}, "rates": {"about": "By transition-state theory, at kT/h over the highest in free energy of the top and the two sides, with no tunnelling, diffusion or count of equivalent paths. Where two fragments meet, a constant is per site, and is to be multiplied by both coverages. The adsorbate's atoms vibrate harmonically on a rigid slab, with imaginary modes and those under 50 cm⁻¹ raised to that, which understates the entropy of what is loosely bound.", "°C": [200, 300, 400], "forward": {"rev-vdW-DF2_zero_point_change_to_the_top_eV": -0.16, "rev-vdW-DF2_prefactor_over_the_top_at_300_°C_per_s": "1.8e+12", "log10_rate_constant_per_s": {"rev-vdW-DF2": [2.3, 4.1, 5.3], "r²SCAN+rVV10": [2.2, 4.0, 5.2], "optB88-vdW": [2.0, 3.8, 5.1], "RPBE": [0.0, 2.2, 3.7], "range": [2.3, 1.9, 1.6], "range_without_RPBE": [0.3, 0.3, 0.2]}}, "backward": {"rev-vdW-DF2_zero_point_change_to_the_top_eV": -0.02, "rev-vdW-DF2_prefactor_over_the_top_at_300_°C_per_s": "1.0e+13", "log10_rate_constant_per_s": {"rev-vdW-DF2": [5.9, 7.2, 8.1], "r²SCAN+rVV10": [5.6, 6.9, 7.9], "optB88-vdW": [6.1, 7.4, 8.3], "RPBE": [6.5, 7.7, 8.5], "range": [0.9, 0.8, 0.6], "range_without_RPBE": [0.5, 0.5, 0.4]}}}, "in_rev-vdW-DF2": {"apart": {"CH3CH*": "C to 2 Al and 1 Ti; H to 1 Ti", "CH2CH*": "C to 2 Al and 1 Ti; C to 1 Al and 1 Ti", "H*": "H to 2 Al and 1 Ti"}, "along_the_path": {"before": {"eV_against_the_top_on_the_structures_mesh": -1.06, "parting_C3–H5_Å": 1.1, "bonded": "C to 2 Al"}, "top": {"eV_against_the_top_on_the_structures_mesh": 0.0, "parting_C3–H5_Å": 1.81, "bonded": "C to 2 Al and 1 Ti; H to 1 Al; C to 1 Ti; H to 2 Al and 1 Ti"}, "after": {"eV_against_the_top_on_the_structures_mesh": -0.6, "parting_C3–H5_Å": 2.56, "bonded": "C to 2 Al and 1 Ti; C to 1 Al and 1 Ti; H to 2 Al and 1 Ti"}}, "at_the_top": {"bonds_to_the_slab_Å": {"C1–Al(s)": [1.97, 2.14], "C1–Ti(s)": [2.48], "H2–Al(s)": [2.02], "C3–Ti(s)": [2.58], "H5–Al(s)": [1.86, 1.95], "H5–Ti(s)": [1.9]}, "own_bonds_Å": {"C1–H2": 1.13, "C1–C3": 1.43, "C3–H4": 1.1, "C3–H6": 1.09}, "bader_charge_e": -2.11, "bader_charges_e": {"C1": -1.2, "H2": -0.04, "C3": -0.13, "H4": 0.02, "H5": -0.77, "H6": 0.02}, "work_function_eV": {"clean": 4.3, "with_it": 4.06}, "d_band_centre_of_the_bonded_atoms_when_clean_eV": 1.23, "largest_move_of_a_slab_atom_Å": 0.35, "wavenumbers_cm-1": "317i 155 258 272 362 461 659 730 761 963 992 1181 1194 1205 1422 2674 2977 3057", "structure_Å": "C1 0.00 0.00 1.10; H2 -0.77 0.53 1.73; C3 0.27 -1.30 1.62; H4 -0.45 -1.75 2.31; H5 -0.18 -2.66 0.51; H6 1.30 -1.61 1.79; Ti(s) -0.13 -1.42 -0.93; Al(s) 1.41 0.95 0.10; Al(s) -1.60 0.76 -0.09; Al(s) -1.60 -3.70 -0.07; Al(s) 1.35 -3.69 -0.11"}}, "run_times": ["a search for a fragment's poses with the learned potential PET-MAD (90 atoms): 147 s on 16 vCPUs (AMD EPYC).", "a search for a step's saddles with the learned potential PET-MAD (90 atoms): 859 s on 16 vCPUs (AMD EPYC).", "rev-vdW-DF2 search for a saddle and its ends in our DFT code, with the learned potential PET-MAD choosing the steps, 2 runs (90 atoms): 493 to 1,622 s each on 16 vCPUs (AMD EPYC, Intel Xeon).", "rev-vdW-DF2 relaxation of a slab in our DFT code (84 atoms): 22 s on 16 vCPUs (AMD EPYC).", "rev-vdW-DF2 single point on a slab in our DFT code, with a search for lower electronic states, 3 runs (84 to 90 atoms): 16 to 228 s each on 16 vCPUs (AMD EPYC).", "r²SCAN+rVV10 single point on a slab in our DFT code, with a search for lower electronic states, 2 runs (84 to 90 atoms): 87 to 159 s each on 16 vCPUs (AMD EPYC).", "optB88-vdW single point on a slab in our DFT code, with a search for lower electronic states, 2 runs (84 to 90 atoms): 23 to 93 s each on 16 vCPUs (AMD EPYC, Intel Xeon).", "RPBE single point on a slab in our DFT code, with a search for lower electronic states, 2 runs (84 to 90 atoms): 21 to 31 s each on 16 vCPUs (AMD EPYC).", "searches for saddles and their ends with a learned potential, and not DFT (90 atoms): 19 s on one shared H100.", "rev-vdW-DF2 force constants of an adsorbate by finite differences in our DFT code (90 atoms): 415 s on 16 vCPUs (AMD EPYC)."]}